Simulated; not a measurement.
{"formula": "AlSCl7", "space_group": "Pc", "property": "orbital make-up of the electronic states", "method": {"name": "r²SCAN+rVV10, with Löwdin's projections of the states", "program": "our DFT code", "known_error": "In our tests on 61 crystals, our DFT code and VASP agreed within 0.05 eV on a centre and 1 point on a share nine times in ten, but another choice of orbitals often changes a share by 10 to 60% of itself, and typically moves a centre by 0.1 eV, or by 0.3 for an early metal's d and 0.7 for a metal's p."}, "notes": ["Our DFT code projects the states on free atoms' orbitals, made orthogonal by Löwdin's method, and our own script averages over energy, so counts and shares are approximate.", "A shell's centre is the mean energy of the middle 80% of its filled states, over all its element's atoms, and its marks are the means around their 10% and 90% points. Its count includes its share of the bonds, so a formally empty shell has one too.", "Energies are from the valence-band top, and states are counted down to −17 eV. A shell may have gaps between its marks, so its centre is a mean and needn't be a level. Weight in a distant band can pull a mark far out, and the centre too.", "The shares of the highest filled and the lowest empty state are means over any states that are degenerate with them. Those within 0.3 eV can differ, since a flatter band nearby can outweigh that state.", "The rest of the states lies in shells that aren't named, such as most elements' outer s, or in no orbital, as between the atoms.", "The remaining notes are on the crystal's structure and ground state.", "In a crystal of molecules, the gap in r²SCAN+rVV10 was typically 35 to 45% narrower than by G₀W₀ in our tests."], "values": {"filled_shells": {"Al 3p": {"electrons_per_atom": 1.5, "centre_eV": null, "lower_mark_eV": null, "upper_mark_eV": -1.6}, "S 3p": {"electrons_per_atom": 3.2, "centre_eV": null, "lower_mark_eV": null, "upper_mark_eV": -2.7}, "Cl 3p": {"electrons_per_atom": 5.3, "centre_eV": -1.75, "lower_mark_eV": -4.7, "upper_mark_eV": -0.4}}, "shares_within_0.3_eV_of_the_valence_band_top_percent": {"Cl 3p": 97, "S 3p": 2, "the rest": 1}, "shares_within_0.3_eV_of_the_conduction_band_bottom_percent": {"Cl 3p": 53, "S 3p": 30, "the rest": 17}, "shares_of_the_highest_filled_state_percent": {"Cl 3p": 97, "S 3p": 2, "the rest": 1}, "shares_of_the_lowest_empty_state_percent": {"Cl 3p": 53, "S 3p": 29, "Al 3p": 1, "the rest": 18}}, "structure": {"cell": {"a": 6.55, "b": 6.236, "c": 12.292, "beta": 102.38}, "sites": [["Al", "2a", 0, 0.0054, 0], ["S", "2a", 0.3429, 0.4179, 0.1602], ["Cl", "2a", 0.2744, 0.3763, 0.7729], ["Cl", "2a", 0.3106, 0.0788, 0.9778], ["Cl", "2a", 0.5152, 0.1991, 0.2594], ["Cl", "2a", 0.565, 0.426, 0.6005], ["Cl", "2a", 0.7739, 0.1606, 0.8736], ["Cl", "2a", 0.9739, 0.1225, 0.1609], ["Cl", "2a", 0.9635, 0.3364, 0.4913]], "relaxed_in": "r²SCAN+rVV10", "starting_structure": "a calculated one from the Materials Project"}, "ground_state": {"method": "r²SCAN+rVV10", "program": "our DFT code", "energy_above_hull_meV_per_atom": 0, "magnetic_order": "none"}, "notes_on_the_results": {"notes": ["Part of Al 3p lies far down, among the s bands, which pull its lower mark down to −13.6 eV, and can pull its centre too, which comes out at −7.22 eV, so neither is given as a value.", "Part of S 3p lies far down, among the s bands, which pull its lower mark down to −15.5 eV, and can pull its centre too, which comes out at −6.73 eV, so neither is given as a value."]}, "run_times": {"this_property": ["Our DFT code, r²SCAN+rVV10 single point with density of states (18 atoms, 48 k-points, 405-point k-mesh for the density of states): 68 s on 16 vCPUs (AMD EPYC)."]}}